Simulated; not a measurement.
{"formula": "Hg2SiF5", "space_group": "Cm", "property": "plasma frequency and Fermi velocity", "method": {"name": "r²SCAN+rVV10", "program": "The DFT code and BoltzTraP2 26.3.1", "known_error": "In our tests on 28 metals, its plasma frequencies missed the measured ones by 13% in the median and were mostly too high, most of all in the magnets Fe and FeSn, at 1.7 and 2.6 times the measured."}, "notes": ["BoltzTraP2 interpolated the bands from 1162 irreducible k-points. The sums over the Fermi surface are at 300 K, without spin–orbit coupling. The plasma frequency is Drude's, unscreened. All electrons are taken to have one mean free path λ, which isn't calculated. Correlations that make electrons heavier are left out."], "caution": "Some of these results are doubtful; see the notes after them.", "structure": {"cell": {"a": 5.098, "b": 10.273, "c": 5.516, "beta": 106.15}, "sites": [["Hg", "4b", 0, 0.2133, 0], ["Si", "2a", 0.4435, 0, 0.5511], ["F", "2a", 0.1909, 0, 0.6734], ["F", "2a", 0.2242, 0, 0.2591], ["F", "2a", 0.6673, 0, 0.8403], ["F", "4b", 0.0652, 0.3622, 0.4916]], "relaxed_in": "r²SCAN+rVV10", "starting_structure": "a calculated one from the Alexandria database"}, "values": {"plasma_frequency_eV": 3.49, "rms_fermi_velocity_1e5_m_per_s": 13.1, "resistivity_times_mean_free_path_1e-16_ohm_m2": 52.6, "lowest_plasma_frequency_eV": 0.11, "highest_plasma_frequency_eV": 6.03, "resistivity_times_mean_free_path_along_best_axis_1e-16_ohm_m2": 17.6, "resistivity_times_mean_free_path_along_worst_axis_1e-16_ohm_m2": null}, "ground_state": {"method": "r²SCAN+rVV10", "program": "dft", "energy_above_hull_meV_per_atom": 44, "magnetic_order": "none"}, "notes_on_the_results": {"notes": ["The plasma frequency is 6.03 eV along a, 0.29 along b and 0.11 normal to the ab plane, with a root mean square of 3.49. On their own k-mesh, these sums have 0.047 states per eV and atom at the Fermi level.", "The resistivity times λ is 17.6 × 10⁻¹⁶ Ω m² along a, 7700 along b and 50000 normal to the ab plane, with a harmonic mean of 52.6. A product of over 999 isn't given as a value, since it is only rough, and the k-mesh's noise can make it far too low.", "A plasma frequency under 0.2 eV may be mostly the k-mesh's noise.", "Its free electrons move almost only along one direction. Such a metal often opens a gap by a Peierls distortion, which needs a larger cell or less symmetry than the relaxation allows."]}, "run_times": {"this_property": ["r²SCAN+rVV10 single point with band energies, 4 runs (8 atoms, 320 k-points): from 38 s (bands at 320 k-points) to 2.9 min (bands at 1,162 k-points) on 4 vCPUs, summing to 5.2 min.", "r²SCAN+rVV10 single point with band energies (8 atoms, 320 k-points, bands at 424 k-points): 19 s on 16 vCPUs (Intel Xeon).", "BoltzTraP2, band interpolation and Boltzmann transport, 3 runs (8 atoms, 1 band): from 3 s (159 irreducible k-points) to 6 s (1,162 irreducible k-points) on 4 vCPUs (AMD EPYC), summing to 12 s.", "Together these used 27 vCPU-minutes."]}}